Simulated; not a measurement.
{"formula": "HfZr3Ru4", "space_group": "R-3m", "property": "surface energy and work function", "of": {"face": "(0 0 0 1)", "termination": "half a plane of Zr, with Ru at 0.95 Å, Zr at 1.89 Å, Ru at 2.82 Å and Hf at 3.76 Å beneath it as cut"}, "method": {"name": "r²SCAN on a slab", "program": "dft", "known_error": "In our r²SCAN tests, work functions were 0.2 eV too low on average and up to 0.7 (37 faces of 16 crystals), and five elements' mean surface energies within 21% of measurement; compounds' are untested."}, "notes": ["The surface stress is rough: in our test on one face of a metal, it went from 0.8 to 1.9 N/m with the mesh and the thickness.", "The cut leaves half of one plane on each side, and a face that ends in a whole plane can have very different values.", "The cut breaks 32.8 Zr–Ru (2.82 to 2.84 Å), 16.4 Ru–Ru (3.26 Å) and 16.4 Zr–Zr (3.26 Å) bonds per nm², for the two new faces together.", "The slab is bare and stoichiometric. A learned potential (PET-OMat) chose its cut and starting positions, from which r²SCAN relaxed it. A reconstruction may have been missed, and no other thickness was tried.", "The values leave out spin–orbit coupling."], "structure": {"cell": {"a": 4.599, "c": 22.531}, "sites": [["Hf", "3a", 0, 0, 0], ["Zr", "3b", 0, 0, 0.5], ["Zr", "6c", 0, 0, 0.2505], ["Ru", "6c", 0, 0, 0.1246], ["Ru", "6c", 0, 0, 0.3746]], "relaxed_in": "r²SCAN", "starting_structure": "a guess, made by putting other elements into another crystal's structure, and relaxing or resizing it with learned potentials", "slab": {"atoms": 32, "thickness_A": 15.0, "surface_cell": {"a": 4.6, "b": 7.97, "gamma": 90.0}}}, "values": {"surface_energy_J_per_m2": 2.59, "work_function_eV": 3.32, "tensile_surface_stress_averaged_over_directions_N_per_m": 2.0, "outer_atoms_move_out_from_slab_middle_A": {"Zr": -0.17}}, "ground_state": {"method": "r²SCAN", "program": "dft", "energy_above_hull_meV_per_atom": 0, "magnetic_order": "none"}, "notes_on_the_results": {"notes": ["Another cut of this face gives 2.61 J/m², as the mean of its two sides.", "Another cut of this face gives 2.56 J/m², as the mean of its two sides."]}, "run_times": {"this_property": ["The learned potential PET-OMat, first guess at the structure, which DFT may not use (8 atoms): 8 s on 4 vCPUs (AMD EPYC).", "The learned potential PET-OMat, screening and relaxations of candidate slabs, 3 runs (at most 112 atoms): from 30 s (1 face) to 2.4 min (15 faces) on 16 vCPUs (AMD EPYC), summing to 3.5 min.", "r²SCAN relaxation in a fixed cell, 7 runs (cell with vacuum): from 32 s (16 atoms, 64 k-points, 5 steps) to 4.0 min (48 atoms, 20 k-points, 5 steps) on 16 vCPUs, summing to 11 min.", "r²SCAN single point, 8 runs: from 68 s (40 atoms, 49 k-points, cell with vacuum) to 2.4 min (48 atoms, 42 k-points, cell with vacuum) on 16 vCPUs, summing to 14 min.", "r²SCAN single point, 4 runs: from 97 s (16 atoms, 144 k-points, cell with vacuum) to 3.5 min (8 atoms, 1,421 k-points) on 4 vCPUs (Intel Xeon), summing to 11 min.", "Together these used 8.4 vCPU-hours.", "These runs were for 7 cuts of its faces together."]}}